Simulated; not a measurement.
{"formula": "GaAs", "space_group": "P6_3mc", "property": "point defect", "of": {"defect": "Ge on As's site"}, "method": {"name": "HSE06 supercell at one k-point, with the atoms held where r²SCAN left them after a search in PBEsol, and corrected for its size", "program": "VASP 6.6.1, with our DFT code for the band gap and the permittivities, and pydefect 0.10.1 for the correction", "known_error": "Only two deep acceptors' levels were checked, which were 0.06 and 0.13 eV deeper than measured."}, "notes": ["Charges from +1 to −1 were calculated, in a supercell of 48 atoms whose images lie 10.4 Å apart. There, at one mean-value k-point, away from Γ, VASP relaxed eight defect structures with PBEsol, and then, with r²SCAN, the best at each charge that the defect held. A relaxation stops, often at its first step in the second functional, once it is predicted to gain under 4 meV more in the first or 8 meV in the second, and that gain is counted. One that runs out of steps may have up to 50 meV left. The size correction (after Kumagai and Oba) uses a static permittivity of 12.7 to 13.4 by axis.", "Only the nearest neighbours are listed, so longer bonds may be left out."], "caution": "Some of these results are doubtful; see the notes after them.", "values": {"host_band_gap_eV": 1.34, "stable_charges": [0, -1], "transition_levels": [{"charges": "0/-1", "above_valence_band_eV": null, "below_conduction_band_eV": null}]}, "structure": {"cell": {"a": 3.994, "c": 6.587}, "sites": [["Ga", "2b", "1/3", "2/3", 0], ["As", "2b", "1/3", "2/3", 0.3739]], "relaxed_in": "r²SCAN", "starting_structure": "a calculated one from the Open Quantum Materials Database"}, "ground_state": {"method": "r²SCAN", "program": "our DFT code", "energy_above_hull_meV_per_atom": 11, "magnetic_order": "none"}, "notes_on_the_results": {"notes": ["VASP then ran HSE06 on three of the defect's structures and on the perfect cell, with the atoms held. Those are the states that were stable in r²SCAN or might become so, and the hybrid hasn't tested any other charge. The valence-band top is the perfect cell's highest level, moved by r²SCAN's step from its k-point to the true top, and the gap of 1.3 eV is HSE06's by our DFT code.", "A carrier is widely spread in the hybrid. In so small a cell its exchange with itself and the size correction then make its level too deep, so that isn't settled. In our tests such acceptors came out 0.15 to 0.35 eV deeper than measured.", "As the Fermi level rises through the gap, the defect's charge goes from 0 to −1. (0/−1) isn't settled, and came out 0.07 eV above the valence-band top and 1.27 eV below the conduction-band bottom. No positive state was found to be stable in the gap.", "Counting from the valence-band top, the study from r²SCAN's energies, in the same gap, has (0/−1) shallow, about 0.039 eV from the valence-band top by a hydrogen-like model.", "At a charge of −1, it has 4 Ga at 2.40 Å, where As had 4 Ga at 2.45 Å. At a charge of 0, with one unpaired electron and 35% of the atoms' spin on one Ge, one Ga and three As, it has 4 Ga at 2.41 to 2.45 Å, where As had 4 Ga at 2.45 Å.", "At a charge of 0 a carrier has a wide orbital, which in so small a cell gains up to 0.12 eV too much by exchange with itself, so it may be bound that much less.", "The remaining notes are on the crystal's structure and ground state.", "The crystal lies 11 meV per atom above another structure of this formula, a measured one (COD 9008845) in space group F-43m.", "At its size, the gap in r²SCAN is typically 20 to 40% too narrow, by our tests, and can be under half the real one."]}, "run_times": {"this_property": ["Our DFT code, r²SCAN single point (4 atoms, 144 k-points): 5 s on 4 vCPUs (AMD EPYC).", "Our DFT code, HSE06 single point with band energies (4 atoms, 196 k-points, bands at 1 k-point): 20 s on 16 vCPUs (AMD EPYC).", "Our DFT code, r²SCAN single point with band energies (4 atoms, 320 k-points, bands at 4 k-points): 7 s on 4 vCPUs (AMD EPYC).", "Our DFT code, r²SCAN DFPT Γ-point phonons, permittivity and Born charges with their ground state (4 atoms, 320 k-points, 1,152-point k-mesh for the density and further k-points of its own for the field's response): 88 s on 4 vCPUs (AMD EPYC).", "pydefect, finite-size charge corrections, 8 runs: 2 to 3 s each on 4 vCPUs, summing to 20 s.", "Its runs, timed or not, include those on the perfect crystal, and the semilocal search for the defect's structures."]}}